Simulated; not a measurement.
{"formula": "LiCaGaN2", "space_group": "P2_1/c", "property": "orbital make-up of the electronic states", "method": {"name": "r²SCAN, with Löwdin's projections of the states", "program": "our DFT code", "known_error": "In our tests on 61 crystals, our DFT code and VASP agreed within 0.05 eV on a centre and 1 point on a share nine times in ten, but another choice of orbitals often changes a share by 10 to 60% of itself, and typically moves a centre by 0.1 eV, or by 0.3 for an early metal's d and 0.7 for a metal's p."}, "notes": ["Our DFT code projects the states on free atoms' orbitals, made orthogonal by Löwdin's method, and our own script averages over energy, so counts and shares are approximate.", "A shell's centre is the mean energy of the middle 80% of its filled states, over all its element's atoms, and its marks are the means around their 10% and 90% points. Its count includes its share of the bonds, so a formally empty shell has one too.", "What a shell has below the lowest energy that is counted, as in the 2s bands of N, O and F, is left out, so its count can be short.", "Energies are from the valence-band top, and states are counted down to −12 eV, or −17 for Ga 4s. A shell may have gaps between its marks, so its centre is a mean and needn't be a level. Weight in a distant band can pull a mark far out, and the centre too.", "The shares of the highest filled and the lowest empty state are means over any states that are degenerate with them. Those within 0.3 eV can differ, since a flatter band nearby can outweigh that state.", "The empty d shell of Ca is projected on for the shares, and not for the counts.", "The d shell of Ca is wide enough to take in part of the neighbours' states, so its weight in the filled states can be too high.", "The remaining notes are on the crystal's structure and ground state.", "The gap in r²SCAN is typically 20 to 30% too narrow, by our tests."], "caution": "Some of these results are doubtful; see the notes after them.", "values": {"filled_shells": {"Ga 4s": {"electrons_per_atom": 0.8, "centre_eV": -7.35, "lower_mark_eV": -14.8, "upper_mark_eV": -4.1}, "Ga 4p": {"electrons_per_atom": 1.0, "centre_eV": -2.88, "lower_mark_eV": -4.5, "upper_mark_eV": -1.5}, "N 2p": {"electrons_per_atom": 4.6, "centre_eV": -1.86, "lower_mark_eV": -4.5, "upper_mark_eV": -0.6}}, "shares_within_0.3_eV_of_the_valence_band_top_percent": {"N 2p": 93, "Ca 3d": 3, "Ga 4p": 1, "the rest": 4}, "shares_within_0.3_eV_of_the_conduction_band_bottom_percent": {"Ca 3d": 14, "N 2p": 12, "Ga 4s": 11, "Ga 4p": 3, "the rest": 59}, "shares_of_the_highest_filled_state_percent": {"N 2p": 95, "Ca 3d": 1, "the rest": 4}, "shares_of_the_lowest_empty_state_percent": {"Ga 4s": 13, "N 2p": 7, "Ca 3d": 4, "the rest": 76}}, "structure": {"cell": {"a": 5.77, "b": 6.909, "c": 5.876, "beta": 90.04}, "sites": [["Li", "4e", 0.1317, 0.105, 0.0895], ["Ca", "4e", 0.4778, 0.1269, 0.7573], ["Ga", "4e", 0.1237, 0.6402, 0.0786], ["N", "4e", 0.2209, 0.1111, 0.4299], ["N", "4e", 0.2392, 0.638, 0.402]], "relaxed_in": "r²SCAN", "starting_structure": "a calculated one from the Materials Project"}, "ground_state": {"method": "r²SCAN", "program": "our DFT code", "energy_above_hull_meV_per_atom": 0, "magnetic_order": "none"}, "notes_on_the_results": {"notes": ["The rest of the states lies in shells that aren't named, such as most elements' outer s, or in no orbital, as between the atoms. At the conduction-band bottom it is so large that the named shells are a poor description. Most metals' empty p shells aren't projected on, so their neighbours' counts and shares take in part of that weight."]}, "run_times": {"this_property": ["Our DFT code, r²SCAN single point with density of states, 2 runs (20 atoms, 100 k-points, 800-point k-mesh for the density of states): 37 s each on 16 vCPUs (AMD EPYC).", "Of these, the runs added for the analysis of the shells (methods run: r²SCAN) used 9.9 vCPU-minutes.", "Of these, the runs added for the analysis of the band edges (methods run: r²SCAN) used 9.9 vCPU-minutes.", "A calculation may also rest on runs that weren't added for it."]}}